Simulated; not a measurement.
{"formula": "C10H16Br2N2Ni", "space_group": "P-1", "property": "refractive index and optical absorption", "method": {"name": "r²SCAN+rVV10 by independent particles, moved to HSE06's gap, without excitons, local fields, phonons or spin–orbit coupling", "program": "dft", "known_error": "We have no test on magnets, and in our tests on 54 other crystals with direct gaps over 1.2 eV, it missed the refractive index measured below the gap by 3% on average."}, "notes": ["In a magnet one shift for all transitions is crude, and those within an ion's own shell, which colour many such crystals, are missing.", "The onsets share the error of HSE06's gap. In our tests on 44 magnetic insulators of 3d metals, HSE06 missed the measured gap, mostly an edge of absorption, by 0.7 eV on average, and was usually too wide.", "Coordinates of k are in the reciprocal axes of the conventional cell.", "The remaining notes are on the crystal's structure and ground state.", "Without a U, the gap in r²SCAN+rVV10 of a compound with moments on an open d shell can be several times too narrow.", "r²SCAN+rVV10 can choose the wrong magnetic order, or give one to a crystal that really has none."], "caution": "Some of these results are doubtful; see the notes after them.", "values": {"refractive_index_at_long_wavelengths": 1.71, "electronic_permittivity": 2.93, "refractive_index_at_589_nm": 1.74, "refractive_index_at_589_nm_by_polarisation": {"at 30° from a": 1.68, "at 34° from b": 1.75, "at 27° from c": 1.79}, "birefringence_at_long_wavelengths": 0.105, "birefringence_at_589_nm": 0.112, "abbe_number": 33, "onset_of_direct_absorption_at_1_per_μm_eV": 4.14, "onset_above_band_gap_eV": 0.3, "onset_of_direct_absorption_at_10_per_μm_eV": 5.22, "direct_absorption_at_589_nm_per_μm": 0, "efficiency_of_an_ideal_solar_cell_0.5_μm_thick_by_direct_absorption_percent": 0.0}, "structure": {"cell": {"a": 7.84, "b": 8.446, "c": 10.318, "alpha": 75.7, "beta": 90.07, "gamma": 71.97}, "sites": [["N", "2i", 0.1995, 0.0401, 0.1901], ["N", "2i", 0.1953, 0.7009, 0.3822], ["H", "2i", -0.0063, 0.5385, 0.8152], ["H", "2i", 0.0477, 0.6473, 0.9278], ["H", "2i", 0.0729, 0.7162, 0.7547], ["H", "2i", 0.0536, 0.6692, 0.5488], ["H", "2i", 0.1321, 0.0537, 0.1007], ["H", "2i", 0.2108, 0.3518, 0.6308], ["H", "2i", 0.2631, 0.2005, 0.2923], ["H", "2i", 0.2726, 0.2846, -0.0127], ["H", "2i", 0.2596, 0.7663, 0.1027], ["H", "2i", 0.3038, 0.4172, 0.088], ["H", "2i", 0.4614, 0.21, 0.108], ["H", "2i", 0.4573, 0.9003, 0.2852], ["H", "2i", 0.4498, 0.9596, 0.1091], ["H", "2i", 0.4518, 0.2147, 0.4954], ["H", "2i", 0.4905, 0.6678, 0.1519], ["H", "2i", 0.4757, 0.6026, 0.7092], ["Ni", "2i", 0.0476, 0.9481, 0.3308], ["C", "2i", 0.0114, 0.3351, 0.1729], ["C", "2i", 0.1589, 0.6023, 0.4952], ["C", "2i", 0.2046, 0.2146, 0.1923], ["C", "2i", 0.2465, 0.4273, 0.54], ["C", "2i", 0.3185, 0.2844, 0.0875], ["C", "2i", 0.3242, 0.6292, 0.309], ["C", "2i", 0.3638, 0.7406, 0.1834], ["C", "2i", 0.3784, 0.9133, 0.1935], ["C", "2i", 0.3794, 0.3515, 0.4649], ["C", "2i", 0.4189, 0.4533, 0.3496], ["Br", "2i", 0.1479, 0.0821, 0.8461], ["Br", "2i", 0.2115, -0.002, 0.5283]], "relaxed_in": "r²SCAN+rVV10", "starting_structure": "a measured one from the Crystallography Open Database"}, "ground_state": {"method": "r²SCAN+rVV10", "program": "dft", "energy_above_hull_meV_per_atom": 133, "magnetic_order": "antiferromagnetic"}, "notes_on_the_results": {"notes": ["Every transition is moved up by 1.73 eV, which makes the least direct gap 3.84 eV, as in HSE06. That is also its band gap.", "The transition across r²SCAN+rVV10's least direct gap, at the zone-boundary point k = (0.5, 0.5, 0), is forbidden or nearly so: its Kane energy 2|p|²/m is under 0.01 eV. No transition at that point up to 3.0 eV higher has a mean Kane energy of 1 eV.", "Direct absorption that is under 1 per μm, but can still matter in a thick piece, begins at the least direct gap of 3.84 eV.", "Some polarisation reaches 1 per μm at 3.89 eV, but from 3.97 to 4.13 eV none does, and only at 4.69 eV do they all. The first polarisation lies at 9° from c and the last at 47° from b, 65° apart. In between, the strongest absorption falls back to 0.00 per μm, at 4.06 eV.", "Up to 11 eV, the mean ε₂, smoothed by 0.1 eV, has a peak of 2.5 at 7.1 eV.", "A weaker band lies below the main absorption, and the onset at 1 per μm may be either's.", "The remaining notes are on the crystal's structure and ground state.", "Its volume ends 6% smaller than in the measured structure from which it began. The calculation leaves out thermal and zero-point expansion."]}, "run_times": {"this_property": ["HSE06 single point with band energies (62 atoms, 18 k-points, bands at 6 k-points, spin-polarised): 2.0 min on 32 vCPUs (Intel Xeon).", "r²SCAN+rVV10 single point with independent-particle optics (62 atoms, 75 k-points, 259 bands, k·p interpolation between the k-points, spin-polarised): 8.6 min on 16 vCPUs (Intel Xeon).", "r²SCAN+rVV10 single point with independent-particle optics (62 atoms, 75 k-points, 1 k-point for the optics, 91 empty bands, spin-polarised): 2.5 min on 16 vCPUs (AMD EPYC).", "Together these used 4.1 vCPU-hours."]}}